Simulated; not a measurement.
{"formula": "Ag5ZnGa2", "space_group": "Immm", "property": "electric field gradients and quadrupole couplings", "method": {"name": "r²SCAN", "program": "dft", "known_error": "In our tests on 74 crystals, 83 quadrupole couplings of various elements lay typically 10% from the measured ones, and within 25% four times in five, though small ones can be far off."}, "notes": ["The gradients are for atoms at rest. Vzz is the tensor's principal value of largest size. A coupling is the size of eQVzz/h, for the isotope's tabulated quadrupole moment Q (Stone, IAEA, INDC(NDS)-0833, 2021). A site's number counts its element's sites in the structure's order."], "caution": "Some of these results are doubtful; see the notes after them.", "values": {"sites": {"Ag1": {"Vzz_1e21_V_per_m2": -1.73, "asymmetry": 0.86}, "Ag2": {"Vzz_1e21_V_per_m2": 2.12, "asymmetry": 0.53}, "Zn": {"Vzz_1e21_V_per_m2": -1.25, "asymmetry": 0.4, "isotope": "67Zn", "quadrupole_coupling_size_MHz": 3.69, "highest_NQR_line_MHz": 1.08}, "Ga": {"Vzz_1e21_V_per_m2": 4.3, "asymmetry": 0.27, "Vzz_axis": "along a", "isotope": "69Ga", "quadrupole_coupling_size_MHz": 17.8, "highest_NQR_line_MHz": 8.99}}}, "structure": {"cell": {"a": 2.999, "b": 7.168, "c": 12.794}, "sites": [["Ag", "2a", 0, 0, 0], ["Ag", "8l", 0, 0.2187, 0.3771], ["Zn", "2d", 0.5, 0, 0.5], ["Ga", "4i", 0, 0, 0.2111]], "relaxed_in": "r²SCAN", "starting_structure": "a calculated one from the Alexandria database"}, "ground_state": {"method": "r²SCAN", "program": "dft", "energy_above_hull_meV_per_atom": 84, "magnetic_order": "none"}, "notes_on_the_results": {"notes": ["By Löwdin's projections, Ga's p orbital along the axis of Vzz holds 0.71 electrons, and the two across it 0.90 each on average. These counts move charge from anions to cations, so they compare only between sites with like neighbours, and to about 0.03 electron. In our tests an imbalance of under 0.2 electron followed the gradient poorly.", "At Ag1, Ag2 and Zn, a coarser mesh of k-points may change the gradient by up to a quarter, or by 0.04 × 10²¹ V/m² where it is small.", "Where the asymmetry is near 1, Vzz's sign and axis say little."]}, "run_times": {"this_property": ["r²SCAN single point with electric field gradients, 2 runs (8 atoms): 32 s (1,536 k-points) and 53 s (3,136 k-points) on 16 vCPUs (Intel Xeon).", "r²SCAN single point (8 atoms, 640 k-points): 33 s on 4 vCPUs (Intel Xeon).", "Together these used 25 vCPU-minutes."]}}